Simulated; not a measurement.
{"series": "Defects on O's site in monoclinic HfO2, at a charge of −1, as scatterers of heat", "what_changes": "the guest", "about": "These values are gathered from the members' own records, and the series may have further members that aren't given here. A pair of members is compared in the methods that have both. The methods disagree on it if two put it in opposite orders, each by more than any stated margin, and it's otherwise too close to tell if one is within that margin. Signs are counted likewise. A percentage is null where the mean size is within the margin. Agreement between methods doesn't show that they're right.", "quantities": [{"quantity": "the thermal resistivity that 1e20 defects per cm³ add at 300 K, in m K/kW", "methods_and_checks": ["Each value is from VASP's force constants in that method, our T-matrix for one defect, and phono3py's Boltzmann equation, with our own sum over the three lowest branches. HSE06 and PBEsol take part of their force constants from r²SCAN, so the three aren't independent. Scattering by free carriers is left out, and for dopants that give them the measured added resistivity is typically four times r²SCAN's. For other impurities r²SCAN's is typically off by a factor of 1.6, either way. Both missed our pass mark of 1.5. Defects nearly always lower the conductivity, so the tally of signs says little here."], "members": [{"member": "H", "note": "It's rough in HSE06 and PBEsol, for a reason that its own record gives. It's at 4e (0.4295, 0.1655, 0.6568). In r²SCAN the guest has moved 0.5 Å off the site of the O that it replaces, so it isn't a plain substitution.", "r²SCAN": 23.0, "HSE06": 25.0, "PBEsol": 21.9}, {"member": "N", "note": "It's at 4e (0.4295, 0.1655, 0.6568).", "r²SCAN": 2.09, "HSE06": 2.24, "PBEsol": 2.17}, {"member": "F", "note": "It's at 4e (0.4295, 0.1655, 0.6568).", "r²SCAN": 12.6, "HSE06": 9.99, "PBEsol": 13.4}, {"member": "P", "note": "It's at 4e (0.4295, 0.1655, 0.6568). In r²SCAN the guest has moved 0.8 Å off the site of the O that it replaces, so it isn't a plain substitution.", "r²SCAN": 21.9, "HSE06": 22.5, "PBEsol": 21.9}, {"member": "As", "note": "It's at 4e (0.4295, 0.1655, 0.6568). In r²SCAN the guest has moved 0.9 Å off the site of the O that it replaces, so it isn't a plain substitution.", "r²SCAN": 28.8, "HSE06": 29.1, "PBEsol": 27.6}], "agreement": {"all methods": {"on_each_member's_sign": {"agree": 5, "disagree": 0}, "on_each_pair's_order": {"agree": 9, "disagree": 0, "too_close_to_tell": 1}}, "HSE06 against r²SCAN": {"on_each_member's_sign": {"agree": 5, "disagree": 0}, "on_each_pair's_order": {"agree": 10, "disagree": 0}, "mean_difference": 0.088, "mean_absolute_difference_as_percent_of_the_mean_size": 6.4, "mean_absolute_difference_in_changes_between_members_as_percent_of_their_mean_size": 15.2}, "PBEsol against r²SCAN": {"on_each_member's_sign": {"agree": 5, "disagree": 0}, "on_each_pair's_order": {"agree": 9, "disagree": 0, "too_close_to_tell": 1}, "mean_difference": -0.284, "mean_absolute_difference_as_percent_of_the_mean_size": 3.6, "mean_absolute_difference_in_changes_between_members_as_percent_of_their_mean_size": 8.1}}}, {"quantity": "the fall in the conductivity, as a mean over directions, at 300 K with 1e20 defects per cm³, in per cent", "methods_and_checks": ["Each value is from VASP's force constants in that method, our T-matrix for one defect, and phono3py's Boltzmann equation, with our own sum over the three lowest branches. HSE06 and PBEsol take part of their force constants from r²SCAN, so the three aren't independent. Scattering by free carriers is left out, and for dopants that give them the measured added resistivity is typically four times r²SCAN's. For other impurities r²SCAN's is typically off by a factor of 1.6, either way. Both missed our pass mark of 1.5. Defects nearly always lower the conductivity, so the tally of signs says little here."], "members": [{"member": "H", "note": "It's rough in HSE06 and PBEsol, for a reason that its own record gives. It's at 4e (0.4295, 0.1655, 0.6568). In r²SCAN the guest has moved 0.5 Å off the site of the O that it replaces, so it isn't a plain substitution.", "r²SCAN": 23.1, "HSE06": 24.6, "PBEsol": 22.5}, {"member": "N", "note": "It's at 4e (0.4295, 0.1655, 0.6568).", "r²SCAN": 2.7, "HSE06": 2.8, "PBEsol": 2.8}, {"member": "F", "note": "It's at 4e (0.4295, 0.1655, 0.6568).", "r²SCAN": 14.2, "HSE06": 11.5, "PBEsol": 15.1}, {"member": "P", "note": "It's at 4e (0.4295, 0.1655, 0.6568). In r²SCAN the guest has moved 0.8 Å off the site of the O that it replaces, so it isn't a plain substitution.", "r²SCAN": 22.2, "HSE06": 22.7, "PBEsol": 22.5}, {"member": "As", "note": "It's at 4e (0.4295, 0.1655, 0.6568). In r²SCAN the guest has moved 0.9 Å off the site of the O that it replaces, so it isn't a plain substitution.", "r²SCAN": 27.3, "HSE06": 27.5, "PBEsol": 26.7}], "agreement": {"margin": 1.0, "all methods": {"on_each_member's_sign": {"agree": 5, "disagree": 0}, "on_each_pair's_order": {"agree": 9, "disagree": 0, "too_close_to_tell": 1}}, "HSE06 against r²SCAN": {"on_each_member's_sign": {"agree": 5, "disagree": 0}, "on_each_pair's_order": {"agree": 9, "disagree": 0, "too_close_to_tell": 1}, "mean_difference": -0.08, "mean_absolute_difference_as_percent_of_the_mean_size": 5.6, "mean_absolute_difference_in_changes_between_members_as_percent_of_their_mean_size": 15.1}, "PBEsol against r²SCAN": {"on_each_member's_sign": {"agree": 5, "disagree": 0}, "on_each_pair's_order": {"agree": 9, "disagree": 0, "too_close_to_tell": 1}, "mean_difference": 0.02, "mean_absolute_difference_as_percent_of_the_mean_size": 2.8, "mean_absolute_difference_in_changes_between_members_as_percent_of_their_mean_size": 6.7}}}, {"quantity": "the guest's mean stiffness against being moved alone, as a change in per cent from that of the atom that it replaces", "methods_and_checks": ["Each value is from VASP's force constants in that method, our T-matrix for one defect, and phono3py's Boltzmann equation, with our own sum over the three lowest branches. HSE06 and PBEsol take part of their force constants from r²SCAN, so the three aren't independent. Scattering by free carriers is left out, and for dopants that give them the measured added resistivity is typically four times r²SCAN's. For other impurities r²SCAN's is typically off by a factor of 1.6, either way. Both missed our pass mark of 1.5."], "members": [{"member": "H", "note": "It's rough in HSE06 and PBEsol, for a reason that its own record gives. It's at 4e (0.4295, 0.1655, 0.6568). In r²SCAN the guest has moved 0.5 Å off the site of the O that it replaces, so it isn't a plain substitution.", "r²SCAN": -71.0, "HSE06": -72.0, "PBEsol": -71.0}, {"member": "N", "note": "It's at 4e (0.4295, 0.1655, 0.6568).", "r²SCAN": 34.0, "HSE06": 35.0, "PBEsol": 33.0}, {"member": "F", "note": "It's at 4e (0.4295, 0.1655, 0.6568).", "r²SCAN": -39.0, "HSE06": -41.0, "PBEsol": -42.0}, {"member": "P", "note": "It's at 4e (0.4295, 0.1655, 0.6568). In r²SCAN the guest has moved 0.8 Å off the site of the O that it replaces, so it isn't a plain substitution.", "r²SCAN": 15.0, "HSE06": 13.0, "PBEsol": 11.0}, {"member": "As", "note": "It's at 4e (0.4295, 0.1655, 0.6568). In r²SCAN the guest has moved 0.9 Å off the site of the O that it replaces, so it isn't a plain substitution.", "r²SCAN": 17.0, "HSE06": 15.0, "PBEsol": 12.0}], "agreement": {"margin": 2.0, "all methods": {"on_each_member's_sign": {"agree": 5, "disagree": 0}, "on_each_pair's_order": {"agree": 9, "disagree": 0, "too_close_to_tell": 1}}, "HSE06 against r²SCAN": {"on_each_member's_sign": {"agree": 5, "disagree": 0}, "on_each_pair's_order": {"agree": 9, "disagree": 0, "too_close_to_tell": 1}, "mean_difference": -1.2, "mean_absolute_difference_as_percent_of_the_mean_size": 4.5, "mean_absolute_difference_in_changes_between_members_as_percent_of_their_mean_size": 2.6}, "PBEsol against r²SCAN": {"on_each_member's_sign": {"agree": 5, "disagree": 0}, "on_each_pair's_order": {"agree": 9, "disagree": 0, "too_close_to_tell": 1}, "mean_difference": -2.6, "mean_absolute_difference_as_percent_of_the_mean_size": 7.4, "mean_absolute_difference_in_changes_between_members_as_percent_of_their_mean_size": 4.9}}}]}